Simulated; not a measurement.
{"formula": "Sr4PI5", "space_group": "C2/m", "property": "orbital make-up of the electronic states", "method": {"name": "r²SCAN+rVV10, with Löwdin's projections of the states", "program": "our DFT code", "known_error": "In our tests on 61 crystals, our DFT code and VASP agreed within 0.05 eV on a centre and 1 point on a share nine times in ten, but another choice of orbitals often changes a share by 10 to 60% of itself, and typically moves a centre by 0.1 eV, or by 0.3 for an early metal's d and 0.7 for a metal's p."}, "notes": ["Our DFT code projects the states on free atoms' orbitals, made orthogonal by Löwdin's method, and our own script averages over energy, so counts and shares are approximate.", "A shell's centre is the mean energy of the middle 80% of its filled states, over all its element's atoms, and its marks are the means around their 10% and 90% points. Its count includes its share of the bonds, so a formally empty shell has one too.", "Energies are from the valence-band top, and states are counted down to −17 eV. A shell may have gaps between its marks, so its centre is a mean and needn't be a level. Weight in a distant band can pull a mark far out, and the centre too.", "The shares of the highest filled and the lowest empty state are means over any states that are degenerate with them. Those within 0.3 eV can differ, since a flatter band nearby can outweigh that state.", "The rest of the states lies in shells that aren't named, such as most elements' outer s, or in no orbital, as between the atoms. Most metals' empty p shells aren't projected on, so their neighbours' counts and shares take in part of that weight.", "The empty d shell of Sr is projected on for the shares, and not for the counts.", "The d shell of Sr is wide enough to take in part of the neighbours' states, so its weight in the filled states can be too high.", "These states are calculated without spin–orbit coupling, which would split I 5p.", "The remaining notes are on the crystal's structure and ground state.", "The gap of a halide in r²SCAN+rVV10 is typically 25 to 35% too narrow, by our tests."], "structure": {"cell": {"a": 20.077, "b": 4.588, "c": 9.047, "beta": 104.68}, "sites": [["Sr", "4i", 0.1554, 0, 0.0903], ["Sr", "4i", 0.4977, 0, 0.7731], ["P", "2a", 0, 0, 0], ["I", "2c", 0, 0, 0.5], ["I", "4i", 0.3304, 0, 0.1668], ["I", "4i", 0.3293, 0, 0.6502]], "relaxed_in": "r²SCAN+rVV10", "starting_structure": "a calculated one from the Open Quantum Materials Database"}, "values": {"filled_shells": {"P 3p": {"electrons_per_atom": 5.0, "centre_eV": -0.42, "lower_mark_eV": -0.9, "upper_mark_eV": -0.2}, "I 5p": {"electrons_per_atom": 5.7, "centre_eV": -2.54, "lower_mark_eV": -3.4, "upper_mark_eV": -1.8}}, "shares_within_0.3_eV_of_the_valence_band_top_percent": {"P 3p": 70, "Sr 4d": 22, "I 5p": 5, "the rest": 4}, "shares_within_0.3_eV_of_the_conduction_band_bottom_percent": {"Sr 4d": 90, "I 5p": 4, "the rest": 6}, "shares_of_the_highest_filled_state_percent": {"P 3p": 72, "Sr 4d": 21, "I 5p": 5, "the rest": 2}, "shares_of_the_lowest_empty_state_percent": {"Sr 4d": 92, "I 5p": 2, "the rest": 5}}, "ground_state": {"method": "r²SCAN+rVV10", "program": "our DFT code", "energy_above_hull_meV_per_atom": 13, "magnetic_order": "none"}, "run_times": {"this_property": ["Our DFT code, r²SCAN+rVV10 single point with density of states, 2 runs (10 atoms, 108 k-points, 1,183-point k-mesh for the density of states): 86 s to 2.2 min each on 16 vCPUs (Intel Xeon).", "Of these, the runs added for the analysis of the shells (methods run: r²SCAN+rVV10) used 23 vCPU-minutes.", "Of these, the runs added for the analysis of the band edges (methods run: r²SCAN+rVV10) used 35 vCPU-minutes.", "A calculation may also rest on runs that weren't added for it."]}}